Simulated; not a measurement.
{"formula": "Ni14CuSi", "space_group": "Amm2", "property": "Bader charges", "method": {"name": "r²SCAN, with Bader's analysis of the density", "program": "our DFT code", "known_error": "In our tests on over 100 crystals, our DFT code's and VASP's mean charges of an element differed by 0.01 e in the median, and by about 0.3 e at most, in perchlorates, where our DFT code's match a calculation with all the electrons."}, "notes": ["Sites are numbered by element in the order of the structure's list, and are given only where an element's atoms differ by 0.05 e or more.", "A Bader charge is not an oxidation state: in a salt it's usually smaller, and in an alloy it also counts how the atoms share the space.", "Our own script averages the atoms' charges, and gives any maximum of the density on a bond between two like atoms of a non-metal or metalloid to those atoms.", "Electrons between the atoms, as in an electride, count as an atom's unless the density has a maximum there.", "The remaining notes are on the crystal's structure and ground state.", "r²SCAN can give a metal moments that are too large, or that the real one lacks, and can choose the wrong order."], "structure": {"cell": {"a": 8.059, "b": 4.938, "c": 8.501}, "sites": [["Ni", "2a", 0, 0, 0], ["Ni", "2a", 0, 0, 0.5005], ["Ni", "4c", 0.2463, 0, 0.1674], ["Ni", "4c", 0.2523, 0, 0.6687], ["Ni", "4d", 0, 0.249, 0.7504], ["Ni", "4e", 0.5, 0.2487, 0.0843], ["Ni", "8f", 0.2512, 0.2479, 0.9174], ["Cu", "2b", 0.5, 0, 0.334], ["Si", "2b", 0.5, 0, 0.8358]], "relaxed_in": "r²SCAN", "starting_structure": "a calculated one from the Alexandria database"}, "values": {"mean_charges_e": {"Ni": -0.03, "Cu": 0.01, "Si": 0.35}, "charges_of_unlike_sites_e": {"Ni1": 0.01, "Ni2": 0.01, "Ni3": 0.01, "Ni4": -0.03, "Ni5": -0.02, "Ni6": -0.09, "Ni7": -0.03}, "mean_basin_volumes_Å3": {"Ni": 10.6, "Cu": 10.2, "Si": 11.1}}, "ground_state": {"method": "r²SCAN", "program": "our DFT code", "energy_above_hull_meV_per_atom": 48, "magnetic_order": "ferromagnetic"}, "run_times": {"this_property": ["Our DFT code, r²SCAN single point with Bader charges (16 atoms, 1,296 k-points, spin-polarised): 12 min on 16 vCPUs (Intel Xeon)."]}}